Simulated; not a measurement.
{"formula": "MgAg7Al4", "space_group": "P-3m1", "property": "orbital make-up of the electronic states", "method": {"name": "r²SCAN, with Löwdin's projections of the states", "program": "our DFT code", "known_error": "In our tests on 61 crystals, our DFT code and VASP agreed within 0.05 eV on a centre and 1 point on a share nine times in ten, but another choice of orbitals often changes a share by 10 to 60% of itself, and typically moves a centre by 0.1 eV, or by 0.3 for an early metal's d and 0.7 for a metal's p."}, "notes": ["Our DFT code projects the states on free atoms' orbitals, made orthogonal by Löwdin's method, and our own script averages over energy, so counts and shares are approximate.", "A shell's centre is the mean energy of the middle 80% of its filled states, over all its element's atoms, and its marks are the means around their 10% and 90% points. Its count includes its share of the bonds, so a formally empty shell has one too.", "Energies are from the Fermi level, and states are counted down to −12 eV, or −17 for Al 3p. A shell may have gaps between its marks, so its centre is a mean and needn't be a level. Weight in a distant band can pull a mark far out, and the centre too.", "Densities of states are of both spins, and are converged to about 5%, except beside narrow peaks and in dips. Those at the Fermi level are averaged over about 0.1 eV, so beside a steep edge they take in its tail.", "The rest of the states lies in shells that aren't named, such as most elements' outer s, or in no orbital, as between the atoms. Most metals' empty p shells aren't projected on, so their neighbours' counts and shares take in part of that weight."], "values": {"filled_shells": {"Ag 4d": {"electrons_per_atom": 9.8, "centre_eV": -5.81, "lower_mark_eV": -6.9, "upper_mark_eV": -4.5}, "Al 3p": {"electrons_per_atom": 2.7, "centre_eV": -3.76, "lower_mark_eV": -7.4, "upper_mark_eV": -0.7}}, "states_at_the_fermi_level_per_eV_per_atom": 0.2, "mean_states_per_eV_per_atom_in_ranges_from_the_fermi_level": {"−1.5 to 0 eV": 0.25, "−0.3 to 0 eV": 0.22, "0 to 0.3 eV": 0.2, "0 to 1.5 eV": 0.26}, "shares_at_the_fermi_level_percent": {"Al 3p": 54, "Ag 4d": 11, "the rest": 35}, "states_at_the_fermi_level_per_eV_per_atom_of_its_element": {"Ag 4d": 0.038, "Al 3p": 0.33}}, "structure": {"cell": {"a": 4.518, "c": 11.249}, "sites": [["Mg", "1a", 0, 0, 0], ["Ag", "1b", 0, 0, 0.5], ["Ag", "2c", 0, 0, 0.2444], ["Ag", "2d", "1/3", "2/3", 0.091], ["Ag", "2d", "1/3", "2/3", 0.3474], ["Al", "2d", "1/3", "2/3", 0.5877], ["Al", "2d", "1/3", "2/3", 0.8388]], "relaxed_in": "r²SCAN", "starting_structure": "a calculated one from the Alexandria database"}, "ground_state": {"method": "r²SCAN", "program": "our DFT code", "energy_above_hull_meV_per_atom": 28, "magnetic_order": "none"}, "notes_on_the_results": {"notes": ["Within 1.5 eV of the Fermi level the density of states, per eV and atom and averaged over about 0.1 eV, is highest (0.37) at +1.20 eV. Within 1.5 eV of the Fermi level it is lowest (0.19) at +0.50 eV."]}, "run_times": {"this_property": ["Our DFT code, r²SCAN single point with density of states (12 atoms, 324 k-points, 1,734-point k-mesh for the density of states): 15 s on 16 vCPUs (AMD EPYC)."]}}